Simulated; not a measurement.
{"series": "On fluorinated α-Al₂O₃(0001), with 15.3 F per nm², one Al atom takes one OiPr after another", "what_changes": "their number", "about": "These values are gathered from the members' own records, and the series may have further members that aren't given here. A pair of members is compared in the methods that have both. The methods disagree on it if two put it in opposite orders, each by more than any stated margin, and it's otherwise too close to tell if one is within that margin. Signs are counted likewise. A percentage is null where the mean size is within the margin. Agreement between methods doesn't show that they're right.", "quantities": [{"quantity": "the energy to take up the last ligand from its acid, in eV", "methods_and_checks": ["A model of a step in thermal atomic layer etching. Materials and reagents are varied systematically, so this pair needn't be a known or workable etch. Each value is the energy of its equation's right side less the left, so a large positive one is a very unfavourable step. What isn't in square brackets is a gas. Each gas is the one written molecule, though some would condense or form dimers, as those of Al and Ga do strongly. Plane-wave PAW DFT, with no zero-point terms. Learned potentials proposed the structures, r²SCAN+rVV10 converged them, and any other method is a single point on those. RPBE has no dispersion term, so can put a state that dispersion binds, as it does a large adsorbed molecule, far too high. This sort missed our check against the temperatures at which chlorosilanes and TiCl₄ begin to etch fluoride powders, which tests only an order. Over 17 cases, the energy of an atom's whole removal from one flat face in r²SCAN+rVV10 put 28 of 38 like pairs (74%) in the measured order, where the mark was 75% and chance gives 50%. Those cases rest on seven slabs, and no other ligand or sort of surface was tested. With two or more ligands on the atom, one search alone can miss a far lower form. "], "members": [{"member": "1", "note": "[surface] + iPrOH → [Al with 1 OiPr] + HF. OiPr is isopropoxide. Its own record lists a doubt.", "r²SCAN+rVV10": 0.27, "HSE06-D3(BJ)": 0.15, "rev-vdW-DF2": 0.25, "RPBE": 0.93, "ωB97M-V": 0.15}, {"member": "2", "note": "[Al with 1 OiPr] + iPrOH → [Al with 2 OiPr] + HF. OiPr is isopropoxide. By a learned potential, the surface with 2 OiPr on its Al atom and 2 F fewer is metastable by about 0.6 eV. Its own record lists a doubt.", "r²SCAN+rVV10": 0.97, "HSE06-D3(BJ)": 0.87, "rev-vdW-DF2": 0.95, "RPBE": 1.82, "ωB97M-V": 0.83}, {"member": "3", "note": "[Al with 2 OiPr] + iPrOH → [Al with 3 OiPr] + HF. OiPr is isopropoxide. By a learned potential, the surface with 3 OiPr on its Al atom and 3 F fewer is metastable by about 1.1 eV. Its own record lists a doubt.", "r²SCAN+rVV10": 1.55, "HSE06-D3(BJ)": 1.5, "rev-vdW-DF2": 1.54, "RPBE": 2.56, "ωB97M-V": 1.41}], "agreement": {"margin": 0.03, "all methods but RPBE": {"on_each_member's_sign": {"agree": 3, "disagree": 0}, "on_each_pair's_order": {"agree": 3, "disagree": 0}}, "all methods": {"on_each_member's_sign": {"agree": 3, "disagree": 0}, "on_each_pair's_order": {"agree": 3, "disagree": 0}}, "HSE06-D3(BJ) against r²SCAN+rVV10": {"on_each_member's_sign": {"agree": 3, "disagree": 0}, "on_each_pair's_order": {"agree": 3, "disagree": 0}, "mean_difference": -0.09, "mean_absolute_difference_as_percent_of_the_mean_size": 9.7, "mean_absolute_difference_in_changes_between_members_as_percent_of_their_mean_size": 5.5}, "rev-vdW-DF2 against r²SCAN+rVV10": {"on_each_member's_sign": {"agree": 3, "disagree": 0}, "on_each_pair's_order": {"agree": 3, "disagree": 0}, "mean_difference": -0.0167, "mean_absolute_difference_as_percent_of_the_mean_size": 1.8, "mean_absolute_difference_in_changes_between_members_as_percent_of_their_mean_size": 0.8}, "ωB97M-V against r²SCAN+rVV10": {"on_each_member's_sign": {"agree": 3, "disagree": 0}, "on_each_pair's_order": {"agree": 3, "disagree": 0}, "mean_difference": -0.133, "mean_absolute_difference_as_percent_of_the_mean_size": 14.3, "mean_absolute_difference_in_changes_between_members_as_percent_of_their_mean_size": 1.6}, "RPBE against r²SCAN+rVV10": {"on_each_member's_sign": {"agree": 3, "disagree": 0}, "on_each_pair's_order": {"agree": 3, "disagree": 0}, "mean_difference": 0.84, "mean_absolute_difference_as_percent_of_the_mean_size": 90.3, "mean_absolute_difference_in_changes_between_members_as_percent_of_their_mean_size": 27.3}}}, {"quantity": "the energy for the atom to leave with its ligands, in eV", "methods_and_checks": ["A model of a step in thermal atomic layer etching. Materials and reagents are varied systematically, so this pair needn't be a known or workable etch. Each value is the energy of its equation's right side less the left, so a large positive one is a very unfavourable step. What isn't in square brackets is a gas. Each gas is the one written molecule, though some would condense or form dimers, as those of Al and Ga do strongly. Plane-wave PAW DFT, with no zero-point terms. Learned potentials proposed the structures, r²SCAN+rVV10 converged them, and any other method is a single point on those. RPBE has no dispersion term, so can put a state that dispersion binds, as it does a large adsorbed molecule, far too high. This sort missed our check against the temperatures at which chlorosilanes and TiCl₄ begin to etch fluoride powders, which tests only an order. Over 17 cases, the energy of an atom's whole removal from one flat face in r²SCAN+rVV10 put 28 of 38 like pairs (74%) in the measured order, where the mark was 75% and chance gives 50%. Those cases rest on seven slabs, and no other ligand or sort of surface was tested. With two or more ligands on the atom, one search alone can miss a far lower form. "], "members": [{"member": "1", "note": "[Al with 1 OiPr] → [vacancy] + AlF₂(OiPr). Its own record lists a doubt.", "r²SCAN+rVV10": 5.06, "HSE06-D3(BJ)": 4.89, "rev-vdW-DF2": 4.2, "RPBE": 2.05, "ωB97M-V": 4.97}, {"member": "2", "note": "[Al with 2 OiPr] → [vacancy] + AlF(OiPr)₂. By a learned potential, the surface with 2 OiPr on its Al atom and 2 F fewer is metastable by about 0.6 eV. Its own record lists a doubt.", "r²SCAN+rVV10": 4.58, "HSE06-D3(BJ)": 4.48, "rev-vdW-DF2": 3.72, "RPBE": 0.83, "ωB97M-V": 4.6}, {"member": "3", "note": "[Al with 3 OiPr] → [vacancy] + Al(OiPr)₃. By a learned potential, the surface with 3 OiPr on its Al atom and 3 F fewer is metastable by about 1.1 eV. Its own record lists a doubt.", "r²SCAN+rVV10": 3.56, "HSE06-D3(BJ)": 3.47, "rev-vdW-DF2": 2.68, "RPBE": -1.11, "ωB97M-V": 3.7}], "agreement": {"margin": 0.03, "all methods but RPBE": {"on_each_member's_sign": {"agree": 3, "disagree": 0}, "on_each_pair's_order": {"agree": 3, "disagree": 0}}, "all methods": {"on_each_member's_sign": {"agree": 2, "disagree": 1}, "on_each_pair's_order": {"agree": 3, "disagree": 0}}, "HSE06-D3(BJ) against r²SCAN+rVV10": {"on_each_member's_sign": {"agree": 3, "disagree": 0}, "on_each_pair's_order": {"agree": 3, "disagree": 0}, "mean_difference": -0.12, "mean_absolute_difference_as_percent_of_the_mean_size": 2.7, "mean_absolute_difference_in_changes_between_members_as_percent_of_their_mean_size": 5.3}, "rev-vdW-DF2 against r²SCAN+rVV10": {"on_each_member's_sign": {"agree": 3, "disagree": 0}, "on_each_pair's_order": {"agree": 3, "disagree": 0}, "mean_difference": -0.867, "mean_absolute_difference_as_percent_of_the_mean_size": 19.7, "mean_absolute_difference_in_changes_between_members_as_percent_of_their_mean_size": 1.3}, "ωB97M-V against r²SCAN+rVV10": {"on_each_member's_sign": {"agree": 3, "disagree": 0}, "on_each_pair's_order": {"agree": 3, "disagree": 0}, "mean_difference": 0.0233, "mean_absolute_difference_as_percent_of_the_mean_size": 1.9, "mean_absolute_difference_in_changes_between_members_as_percent_of_their_mean_size": 15.3}, "RPBE against r²SCAN+rVV10": {"on_each_member's_sign": {"agree": 2, "disagree": 1}, "on_each_pair's_order": {"agree": 3, "disagree": 0}, "mean_difference": -3.81, "mean_absolute_difference_as_percent_of_the_mean_size": 86.6, "mean_absolute_difference_in_changes_between_members_as_percent_of_their_mean_size": 110.7}}}, {"quantity": "the energy of the whole removal from this site, in eV", "methods_and_checks": ["A model of a step in thermal atomic layer etching. Materials and reagents are varied systematically, so this pair needn't be a known or workable etch. Each value is the energy of its equation's right side less the left, so a large positive one is a very unfavourable step. What isn't in square brackets is a gas. Each gas is the one written molecule, though some would condense or form dimers, as those of Al and Ga do strongly. Plane-wave PAW DFT, with no zero-point terms. Learned potentials proposed the structures, r²SCAN+rVV10 converged them, and any other method is a single point on those. RPBE has no dispersion term, so can put a state that dispersion binds, as it does a large adsorbed molecule, far too high. This sort missed our check against the temperatures at which chlorosilanes and TiCl₄ begin to etch fluoride powders, which tests only an order. Over 17 cases, the energy of an atom's whole removal from one flat face in r²SCAN+rVV10 put 28 of 38 like pairs (74%) in the measured order, where the mark was 75% and chance gives 50%. Those cases rest on seven slabs, and no other ligand or sort of surface was tested. With two or more ligands on the atom, one search alone can miss a far lower form. "], "members": [{"member": "1", "note": "[surface] + iPrOH → [vacancy] + AlF₂(OiPr) + HF. Its own record lists a doubt.", "r²SCAN+rVV10": 5.32, "HSE06-D3(BJ)": 5.04, "rev-vdW-DF2": 4.46, "RPBE": 2.98, "ωB97M-V": 5.11}, {"member": "2", "note": "[surface] + 2 iPrOH → [vacancy] + AlF(OiPr)₂ + 2 HF. Its own record lists a doubt.", "r²SCAN+rVV10": 5.81, "HSE06-D3(BJ)": 5.49, "rev-vdW-DF2": 4.93, "RPBE": 3.58, "ωB97M-V": 5.58}, {"member": "3", "note": "[surface] + 3 iPrOH → [vacancy] + Al(OiPr)₃ + 3 HF. Its own record lists a doubt.", "r²SCAN+rVV10": 6.35, "HSE06-D3(BJ)": 5.99, "rev-vdW-DF2": 5.43, "RPBE": 4.2, "ωB97M-V": 6.08}], "agreement": {"margin": 0.03, "all methods but RPBE": {"on_each_member's_sign": {"agree": 3, "disagree": 0}, "on_each_pair's_order": {"agree": 3, "disagree": 0}}, "all methods": {"on_each_member's_sign": {"agree": 3, "disagree": 0}, "on_each_pair's_order": {"agree": 3, "disagree": 0}}, "HSE06-D3(BJ) against r²SCAN+rVV10": {"on_each_member's_sign": {"agree": 3, "disagree": 0}, "on_each_pair's_order": {"agree": 3, "disagree": 0}, "mean_difference": -0.32, "mean_absolute_difference_as_percent_of_the_mean_size": 5.5, "mean_absolute_difference_in_changes_between_members_as_percent_of_their_mean_size": 7.8}, "rev-vdW-DF2 against r²SCAN+rVV10": {"on_each_member's_sign": {"agree": 3, "disagree": 0}, "on_each_pair's_order": {"agree": 3, "disagree": 0}, "mean_difference": -0.887, "mean_absolute_difference_as_percent_of_the_mean_size": 15.2, "mean_absolute_difference_in_changes_between_members_as_percent_of_their_mean_size": 5.8}, "ωB97M-V against r²SCAN+rVV10": {"on_each_member's_sign": {"agree": 3, "disagree": 0}, "on_each_pair's_order": {"agree": 3, "disagree": 0}, "mean_difference": -0.237, "mean_absolute_difference_as_percent_of_the_mean_size": 4.1, "mean_absolute_difference_in_changes_between_members_as_percent_of_their_mean_size": 5.8}, "RPBE against r²SCAN+rVV10": {"on_each_member's_sign": {"agree": 3, "disagree": 0}, "on_each_pair's_order": {"agree": 3, "disagree": 0}, "mean_difference": -2.24, "mean_absolute_difference_as_percent_of_the_mean_size": 38.4, "mean_absolute_difference_in_changes_between_members_as_percent_of_their_mean_size": 18.4}}}]}